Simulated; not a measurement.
{"formula": "TiNb3N4", "space_group": "Pm-3m", "property": "vacancy", "of": {"defect": "N vacancy", "charge": 0}, "method": {"name": "r²SCAN supercell, relaxed in a fixed cell", "program": "dft", "known_error": "In 25 pure metals the vacancy's energy was 0.3 eV from the measured one on average and up to 1.1 eV off; no alloy or metallic compound was checked, and of magnetic compounds only two oxides, whose O vacancies were 0.3 and 0.9 eV too high."}, "notes": ["An element's sites are numbered in the order in which the structure lists them."], "values": {"formation_energy_with_its_atom_put_in_its_element_eV": null, "element_as": null, "change_of_net_moment_muB": null}, "structure": {"cell": {"a": 4.373}, "sites": [["Ti", "1a", 0, 0, 0], ["Nb", "3c", 0, 0.5, 0.5], ["N", "1b", 0.5, 0.5, 0.5], ["N", "3d", 0.5, 0, 0]], "relaxed_in": "r²SCAN", "starting_structure": "an ordered model of a disordered alloy, made by putting other elements into a structure from the Materials Project or the Crystallography Open Database and relaxing it with the learned potential PET-OMat"}, "ground_state": {"method": "r²SCAN", "program": "dft", "energy_above_hull_meV_per_atom": 178, "magnetic_order": "none"}, "notes_on_the_results": {"notes": ["Its energy isn't settled. The crystal itself has a lower form, into which the defect lets it relax. With the atom put back, the supercell of 72 atoms relaxes to 14 meV per atom under the crystal, or 1.00 eV in all. There N has moved furthest, by 0.21 Å, and to within 0.1 Å the space group is R-3. In a supercell of 72 atoms that repeats every 9.8 Å, the calculation gave 0.73 eV for the vacancy on N1, against N₂ molecules. The vacancy is set against the supercell relaxed without it, which lies 1.00 eV under the undistorted crystal. A lone vacancy's energy in this crystal may be very different, so nothing here counts as a value. A learned potential (PET-OMat) finds the crystal itself ready to distort, as DFT does, so DFT started from the undistorted crystal. Other minima weren't looked for, and one may be lower."]}, "run_times": {"this_property": ["The learned potential PET-OMat, relaxations of a supercell with a vacancy (71 atoms, 2 defect positions): 25 s on 16 vCPUs (AMD EPYC).", "r²SCAN relaxation in a fixed cell, 2 runs (71 atoms, 3×3×3 k-mesh, 10 steps): 4 to 5 s each on one H100 GPU.", "r²SCAN relaxation in a fixed cell (72 atoms, 3×3×3 k-mesh, 7 steps): 27 s on 16 vCPUs (AMD EPYC).", "r²SCAN single point, 4 runs: from 32 s to 63 s (both of those: 71 atoms, 3×3×3 k-mesh, spin-polarised) on 16 vCPUs, summing to 3.4 min.", "r²SCAN single point, 3 runs (71 atoms): from 3 s to 4 s (both of those: 3×3×3 k-mesh, spin-polarised) on one H100 GPU, summing to 12 s.", "r²SCAN single point (8 atoms, 243 k-points): 19 s on 4 vCPUs (Intel Xeon 6975P-C).", "Together these used 69 vCPU-minutes and 21 s of an H100.", "Its runs, timed or not, include those on the perfect crystal, but not any shared ones behind its element's energy."]}}